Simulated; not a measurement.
{"formula": "SrGe2P2", "space_group": "P4_2mc", "property": "self-trapping of a carrier as a small polaron", "of": {"carrier": "electron"}, "method": {"name": "r²SCAN supercell at one k-point, searched from several distortions in PBEsol, with the carrier's self-interaction avoided by taking its energy from an orbital of the distorted, neutral cell and its forces from a run with a twentieth of it", "program": "VASP 6.6.1, with our DFT code for the permittivities", "known_error": "In 34 cases in oxides and halides, of which only three were free holes, it agreed with measurement on whether a carrier traps itself."}, "notes": ["A starting distortion around a single atom was calculated for Ge and Sr, and for no other element.", "Only a few of the crystal's bonds and sites were distorted, so a trap elsewhere isn't ruled out."], "structure": {"cell": {"a": 7.532, "c": 8.321}, "sites": [["Sr", "2a", 0, 0, 0], ["Sr", "2c", 0, 0.5, 0.0297], ["Ge", "4e", 0.1655, 0.5, 0.6195], ["Ge", "4e", 0.3301, 0.5, 0.3674], ["P", "8f", 0.2302, 0.2433, 0.7603]], "relaxed_in": "r²SCAN", "starting_structure": "a guess, made by putting other elements into another crystal's structure, and relaxing or resizing it with learned potentials"}, "values": {"trapping_energy_eV": 0.0}, "ground_state": {"method": "r²SCAN", "program": "our DFT code", "energy_above_hull_meV_per_atom": 21, "magnetic_order": "none"}, "notes_on_the_results": {"notes": ["The supercell has 60 atoms, and its images lie 10.7 Å apart. In that cell, at one mean-value k-point, away from Γ, VASP relaxed seven starting distortions with PBEsol, in which none bound the electron, and then the likeliest of them with r²SCAN. In r²SCAN, at that k-point, the undistorted cell's lowest empty orbital is 59% on Ge, 23% on Sr and 19% on P, counting only what lies within spheres about the atoms, which would miss much of it if it is s-like.", "No self-trapped electron was found. From the likeliest starting structure it spread too far to count as localised in both functionals, even when the forces that it exerts on the atoms were artificially increased. So the trapping energy is given as 0. A large polaron, wider than the cell, isn't ruled out.", "The remaining notes are on the crystal's structure and ground state.", "At its size, the gap in r²SCAN is typically 20 to 40% too narrow, by our tests, and can be under half the real one."]}, "run_times": {"this_property": ["Our DFT code, r²SCAN single point (20 atoms, 3×3×3 k-mesh): 15 s on 4 vCPUs (AMD EPYC).", "Our DFT code, r²SCAN DFPT Γ-point phonons, permittivity and Born charges with their ground state (20 atoms, 48 k-points, 6×6×6 k-mesh for the density and further k-points of its own for the field's response): 3.0 min on 16 vCPUs (Intel Xeon)."]}}